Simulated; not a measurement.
{"formula": "BaMg3Ag", "space_group": "P2_1/m", "property": "relaxed structure and formation energy", "method": {"name": "r²SCAN", "program": "dft", "known_error": "On alloys and other crystals with few anions or none in our tests, it missed measured formation enthalpies by 0.05 eV per atom and volumes by 1.5% on average. Its competing phases and elements may have used any of our builds. Put on one zero, their energies agreed within 0.13 meV per atom in nine of ten, but about one magnetic run in fifty ended in another state."}, "notes": ["A learned potential took the relaxation's first steps, and DFT finished it. No distortion of lower symmetry was looked for, except any that an order of spins or orbitals brings, so the crystal may be unstable against one.", "The hull is built from a list of measured and predicted phases of these elements, in the same method. Most of those were relaxed by a learned potential and then loosely by DFT, which in a few left the potential's cell as it was.", "In our tests the cohesive energies of 22 transition metals missed by 0.4 eV per atom on average, and a compound carries its elements' errors in proportion.", "The states at the Fermi level are averaged over about 0.1 eV.", "A label such as Mg1 counts that element's sites, in the structure's order.", "The formation energy is relative to bcc Ba, hcp Mg and fcc Ag.", "Our list of phases has no other structure of this formula, so none was compared."], "structure": {"cell": {"a": 6.114, "b": 6.303, "c": 7.798, "beta": 112.69}, "sites": [["Ba", "2e", 0.1985, 0.25, 0.1434], ["Mg", "2e", 0.6654, 0.25, 0.6149], ["Mg", "4f", 0.2264, 0.0083, 0.6869], ["Ag", "2e", 0.603, 0.25, 0.9656]], "relaxed_in": "r²SCAN", "before_relaxation": {"source": "a calculated one from the Alexandria database", "space_group": "P2_1/m", "cell": {"a": 6.155, "b": 6.472, "c": 7.678, "beta": 112.38}, "sites": [["Ba", "2e", 0.2051, 0.25, 0.1545], ["Mg", "2e", 0.6918, 0.25, 0.6221], ["Mg", "4f", 0.2279, 0.0115, 0.6892], ["Ag", "2e", 0.6084, 0.25, 0.9636]]}}, "values": {"formation_energy_eV_per_atom": -0.106, "energy_above_hull_meV_per_atom": 59, "cohesive_energy_eV_per_atom": 2.11, "band_gap_eV": 0.0, "states_at_fermi_level_per_eV_per_atom": 0.48, "unenhanced_sommerfeld_coefficient_mJ_per_K2_per_mol_of_atoms": 1.14, "density_g_per_cm3": 3.81, "volume_Å3_per_atom": 27.73, "magnetic_order": "none", "dimensions_of_bonding": 3, "is_polar": false, "nearest_neighbours_Å": {"Mg–Ag": 2.9, "Ba–Ag": 3.27}, "neighbours": {"Ba": "4 Ag (1 at 3.27, 1 at 3.36 and 2 at 3.60 Å), 10 Mg at 3.60 to 4.15 Å and 2 Ba at 4.08 Å", "Mg1": "1 Ag at 2.90 Å, 8 Mg at 3.14 to 3.80 Å and 4 Ba (2 at 3.60, 1 at 3.68 and 1 at 4.15 Å)", "Mg2": "2 Ag at 2.91 and 2.98 Å, 6 Mg at 3.05 to 3.59 Å and 3 Ba (1 at 3.63, 1 at 3.71 and 1 at 3.94 Å)", "Ag": "5 Mg (1 at 2.90, 2 at 2.91 and 2 at 2.98 Å), 4 Ba (1 at 3.27, 1 at 3.36 and 2 at 3.60 Å) and 2 Ag at 3.51 Å"}, "lowest_mixture_of_other_formulas": [{"formula": "BaMg2Ag", "space_group": "Cmcm", "share_of_atoms": 0.571, "formation_energy_eV_per_atom": -0.19, "structure_is_from": "Alexandria"}, {"formula": "BaMg9Ag2", "space_group": "I4_1/amd", "share_of_atoms": 0.343, "formation_energy_eV_per_atom": -0.14, "structure_is_from": "Alexandria"}, {"formula": "BaMg2", "space_group": "P6_3/mmc", "share_of_atoms": 0.086, "formation_energy_eV_per_atom": -0.097, "structure_is_from": "the Materials Project"}], "energy_above_that_mixture_meV_per_atom": 59}, "notes_on_the_results": {"notes": ["No moments survive from a start with parallel spins."]}, "run_times": {"relaxation_and_ground_state": ["The learned potential PET-MAD, first guess at the structure, which DFT may not use (10 atoms): 14 s on 4 vCPUs (AMD EPYC).", "r²SCAN single point, 2 runs (10 atoms): 10 s (120 k-points, light settings) and 24 s (36 k-points, spin-polarised) on 4 vCPUs (AMD EPYC).", "r²SCAN single point, 2 runs (10 atoms): 9 s (120 k-points, spin-polarised, light settings) and 14 s (336 k-points) on 16 vCPUs (AMD EPYC).", "r²SCAN relaxation (10 atoms, 150 k-points, 5 steps): 13 s on 16 vCPUs (AMD EPYC).", "r²SCAN single point with band energies (10 atoms, 160 k-points, bands at 256 k-points): 16 s on 16 vCPUs (AMD EPYC).", "Together these used 17 vCPU-minutes."]}}